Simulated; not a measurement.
{"property": "binding of a point defect to a dislocation", "host": "AlP", "host_structure": "zinc-blende", "dislocation": "30° Shockley partial", "burgers_vector": "1/6⟨112⟩, 2.24 Å long", "line": "⟨110⟩", "glide_plane": "{111}", "core": "Al core", "form": "glide set, with its core atoms paired along the line", "defect": "Si in place of Al", "series": ["Substitutes for Al, and its vacancy, at the 30° Shockley partial (Al core) in AlP, by defect", "Si in place of Al at the dislocations of AlP, by dislocation"], "definition": "The defect's energy in the perfect crystal less that at its best place found at the core, each over the same cell without it, so that a positive value means attraction. The defect is defined by the atoms added and removed, and may take any shape. The main value has the Fermi level 55% of the way up each method's own gap, which is about as near to the middle as the clean cores stay neutral in HSE06, and on each side the charge that HSE06 makes stable there, among those found. The cores' own bands keep their filling.", "cell": "A periodic cell of 576 atoms, 15.5 Å long along the line, has two straight dislocations of opposite sign, joined by a ribbon of intrinsic stacking fault. Each lies 19 Å from the nearest other, and the cell was strained to cancel its mean stress, except along the line. The two cores are chemically unlike, and can carry opposite charges, which shifts each one's electrostatic potential. One dislocation takes the defect.", "method": "Plane-wave PAW DFT in our DFT code, at 0 K, with no vibrations or spin–orbit coupling. Every run has a cutoff of 330 eV (the middle of its fade, and below the program's default for many elements) and Gaussian smearing of 0.01 eV. r²SCAN relaxed the structures, at its own lattice. The values in HSE06 and a dielectric-dependent r²SCAN hybrid (13.6% exact exchange, which is 1/ε∞ in r²SCAN) are single points on those. Each supercell's energy follows our DFT code's search for lower electronic states, magnetic ones included. The reference is a perfect supercell of 576 atoms with the same length along the line. Forces are under 0.02 eV/Å, at the k-point (¼, ¼, ¼). Charged cells have Kumagai and Oba's correction, with r²SCAN's static permittivity (a mean of 9.5), and the two cells are aligned by the potential at the atoms farthest from the cores. A charge counts only where our own test finds its carriers bound to the defect, and not spread through the cell or along a core. A carrier that only a hybrid's own relaxation would trap is missed.", "search": "At the core the learned potential PET-MAD made 62 relaxations, from unlike sites and from random leaps. At each charge of the main search another learned potential relaxed 42 starts. DFT relaxed 16 structures: the lowest of those and some sites picked for their strain or bonding, and at other charges its own lowest and some with a bond opened. The perfect crystal was searched likewise, with 6 in DFT.", "known_errors": "This kind of calculation missed its small check against measurements. In Si, r²SCAN binds neutral O 44% and neutral B 90% more strongly than measured, and neutral Au 53% more weakly, though measurements average over sites. A weaker check of sites, mostly against images of nitride alloys, passed with 9 of 10: in eight cases in GaN, AlN and diamond (four from one experiment) r²SCAN puts the solute on the observed side of the core, as its size alone would, and in GaN it picks the dislocation that gathers more Al, but not the one that gathers more Mg. Binding energies in other hosts, and the charge levels, are unchecked. In 15 repeats, a cell with 1.8 times the atoms changed r²SCAN's binding by 0.025 eV (3%) on average, and by up to 0.08 eV (20%) for a charged dopant in GaAs. In 5, a longer line changed it by 0.016 eV (1%) on average. In 29 random cases, two searches from different seeds, one twice as wide and neither with exchanges of atoms, gave main values within 0.05 eV in 25. For a vacancy and an interstitial in SiC they differed by 0.6 and 0.7 eV (19 and 66%). In 6 cases the energy at some charge differed by over 0.1 eV, so the other charges and the levels are less sure. On 67 bindings in 14 semiconductors, r²SCAN in VASP differed by 0.024 eV (2%) on average, and at most by 0.18 eV (43%), for Cu in InP. That leaves out five in which VASP ended in another spin state, and those in which it gave no value. In 58 tests of r²SCAN, PBEsol and RPBE on small cells, these settings gave forces within 0.5% of those at 600 eV with the default cores.", "doubts": ["A charged defect's binding here includes the electrostatic potential of a charged line, which depends on the distance to the other core, and in a real crystal on its screening.", "Some of these results are doubtful; see the notes after them."], "charge": {"at_the_core": 1, "in_the_perfect_crystal": 1}, "binding_energy_eV": {"r²SCAN": 1.15, "HSE06": 1.12, "dielectric-dependent r²SCAN hybrid": 1.18}, "agreement": "All find attraction. They span 0.06 eV, or 5% of their mean size.", "by_charge": {"+3": {"r²SCAN at the core": "3 P + 1 Al at 2.26–2.56 Å, 0.0 μB, but not stable while the clean core is neutral, so the core itself may hold these carriers", "r²SCAN in the perfect crystal": "not calculated"}, "+2": {"r²SCAN at the core": "3 P + 1 Al at 2.26–2.56 Å, 1.0 μB, but not stable while the clean core is neutral, so the core itself may hold these carriers", "r²SCAN in the perfect crystal": "not calculated"}, "+1": {"r²SCAN at the core": "3 P + 1 Al at 2.26–2.55 Å, 0.0 μB", "r²SCAN in the perfect crystal": "4 P at 2.29 Å, 0.0 μB", "binding_eV": {"r²SCAN": 1.15, "HSE06": 1.12}}, "0": {"r²SCAN at the core": "changes the other dislocation's bonds, probably by passing carriers to it", "r²SCAN in the perfect crystal": "leaves electrons in a band"}, "−1": {"r²SCAN at the core": "changes the other dislocation's bonds, probably by passing carriers to it", "r²SCAN in the perfect crystal": "3 P at 2.28 Å, 0.0 μB, and metastable, as freeing carriers to a band gains 0.73 eV"}}, "charge_levels": {"about": "Transitions between the charges that count, in eV above the perfect crystal's valence edge, so with no shallow, hydrogen-like ones. HSE06 has only the charges that r²SCAN makes stable, or nearly so, in or near its gap, at the core or in the crystal. The core's are given only within the window in which the clean core stays neutral, as judged by the clean array's bands and by opening a bond to trap two carriers. Here it's narrowed by a deeper trap, which separate runs found by relaxing a guest's charged form without the guest.", "r²SCAN": {"crystal's_gap": 1.92, "in_the_perfect_crystal": "none found", "window": [1.04, 1.85], "at_the_core": "none found", "binding_eV_with_the_Fermi_level_at_the_window's_ends": [1.15, 1.15]}, "HSE06": {"crystal's_gap": 2.28, "in_the_perfect_crystal": "none found", "window": [1.26, 2.28], "at_the_core": "none found", "binding_eV_with_the_Fermi_level_at_the_window's_ends": [1.12, 1.12]}}, "by_place": {"about": "r²SCAN's binding at each unlike place that it relaxed, with the charge +1 there and in the perfect crystal.", "columns": ["x from the core's middle (Å)", "y", "the clean site's volume (% over the crystal's)", "nearest atoms", "binding (eV)"], "rows": [[0.1, 0.6, 4.0, "3 P + 1 Al at 2.26–2.55 Å", 1.15], [0.1, 0.6, 3.0, "3 P + 1 Al at 2.27–2.56 Å", 1.14], [0.1, 0.6, 4.0, "3 P + 1 Al at 2.27–2.56 Å", 1.13], [-1.0, 3.6, -4.9, "4 P at 2.25–2.28 Å", 0.47], [-9.5, -9.2, 0.1, "4 P at 2.29 Å", 0.02, "between the dislocations"], [1.9, -2.8, 4.5, "4 P at 2.30–2.34 Å", -0.07]]}, "structures_in_r²SCAN": {"about": "Of the main states. Atoms are given in Å from the guest, with z along the line, and at the core y normal to {111}. The crystal's nearest neighbours are 2.37 Å apart. A Löwdin charge depends on its basis, and suits only a comparison of the two places.", "clean_core": {"period_ang": 7.75, "in_7.75_ang_of_line": {"rings_of_3_4_5_or_7_atoms": {"5": 3}, "atoms_without_their_four_usual_neighbours": {"Al bonded to 1 Al and 3 P": 2}}, "shortest_and_longest_bonds_ang": {"Al–P": [2.32, 2.46], "Al–Al": [2.59, 2.59]}, "least_and_greatest_bond_angle_deg": [87, 127]}, "at_the_core": {"ang_from_the_core's_middle": 0.6, "side": "the extra half-plane's (compressed)", "clean_site's_Voronoi_volume_percent_over_the_crystal's": 4.0, "clean_site's_neighbours": {"Al": 1, "P": 3}, "electron's_potential_energy_at_the_clean_site_over_the_far_atoms'_eV": 0.92, "nearest_atoms": "3 P + 1 Al at 2.26–2.55 Å", "ang_off_its_site": 0.05, "host_atoms_that_moved_over_0.3_bonds": 0, "Lowdin_charge_e": 0.25, "moment_added_to_the_cell_muB": 0.0, "charge_correction_eV": 0.08, "atoms": ["Si 0.00 0.00 0.00", "P -1.99 -1.02 -0.36", "P 0.00 2.19 -0.62", "P 1.85 -0.99 -0.98", "Al 0.07 -0.02 2.55", "Al 3.19 -0.28 0.91", "Al -1.08 3.04 1.33", "Al -3.14 -0.26 1.61", "P 2.11 -1.09 2.84", "Al 2.25 2.94 -0.79", "Al -1.71 -3.39 0.02", "Al -3.07 -0.23 -2.35", "P 0.05 2.23 3.21", "Al -1.07 2.94 -2.58", "Al 1.72 -3.39 -1.41", "P 3.33 2.10 1.11", "P -1.88 -1.02 3.50", "P -3.25 2.11 1.47", "Al 3.09 -0.23 -2.93"]}, "in_the_perfect_crystal": {"nearest_atoms": "4 P at 2.29 Å", "ang_off_its_site": 0.0, "host_atoms_that_moved_over_0.3_bonds": 0, "Lowdin_charge_e": 0.49, "moment_added_to_the_cell_muB": 0.0, "charge_correction_eV": 0.08, "atoms": ["Si 0.00 0.00 0.00", "P -2.16 -0.76 0.00", "P 0.00 2.29 0.00", "P 1.08 -0.76 -1.87", "P 1.08 -0.76 1.87", "Al 1.11 -3.18 -1.92", "Al -1.13 3.14 -1.96", "Al -3.34 0.02 -1.96", "Al 1.11 -3.18 1.92", "Al -1.13 3.14 1.96", "Al -3.34 0.02 1.96", "Al -2.21 -3.18 0.00", "Al 3.37 0.02 -1.91", "Al 3.37 0.02 1.92", "Al 2.26 3.15 0.00", "Al -0.02 0.02 -3.88", "Al -0.02 0.02 3.88"]}}, "notes_on_the_results": {"doubts": ["In HSE06 the clean cell would itself take up charge at that Fermi level, so the neutral line isn't the true reference there."]}, "run_times": ["r²SCAN relaxation of the host alone in the dipole's cell, with a search for lower electronic states, in our DFT code (576 atoms): 26 s on one H100.", "a search of a defect's sites and shapes, with the learned potential PET-MAD, 2 runs (576 atoms): 186 to 330 s each on 16 vCPUs (AMD EPYC 9755).", "r²SCAN relaxation of the defect in the dipole's cell, with a search for lower electronic states, in our DFT code, 16 runs (576 atoms): 26 to 71 s each on one H100.", "relaxations with a learned potential, and not DFT, 8 runs (576 atoms): 5 to 8 s each on one shared H100.", "r²SCAN relaxation of the host after the guest has left, in the dipole's cell, with a search for lower electronic states, in our DFT code (576 atoms): 36 s on one H100.", "HSE06 single point of the defect in the dipole's cell, with a search for lower electronic states, in our DFT code, 3 runs (576 atoms): 44 to 52 s each on one H100.", "HSE06 single point of the host alone in the dipole's cell, with a search for lower electronic states, in our DFT code (576 atoms): 45 s on one H100.", "r²SCAN relaxation of carriers that the clean core traps, in the dipole's cell, with a search for lower electronic states, in our DFT code, 2 runs (576 atoms): 24 to 43 s each on one H100.", "HSE06 single point of carriers that the clean core traps, in the dipole's cell, with a search for lower electronic states, in our DFT code (576 atoms): 45 s on one H100.", "dielectric-dependent r²SCAN hybrid single point of the defect in the dipole's cell, with a search for lower electronic states, in our DFT code (576 atoms): 66 s on one H100.", "dielectric-dependent r²SCAN hybrid single point of the host alone in the dipole's cell, with a search for lower electronic states, in our DFT code (576 atoms): 65 s on one H100.", "r²SCAN relaxation of the host alone in the perfect supercell, with a search for lower electronic states, in our DFT code (576 atoms): 24 s on one H100.", "r²SCAN relaxation of the defect in the perfect supercell, with a search for lower electronic states, in our DFT code, 6 runs (576 atoms): 26 to 59 s each on one H100.", "HSE06 single point of the defect in the perfect supercell, with a search for lower electronic states, in our DFT code (576 atoms): 46 s on one H100.", "HSE06 single point of the host alone in the perfect supercell, with a search for lower electronic states, in our DFT code (576 atoms): 44 s on one H100.", "dielectric-dependent r²SCAN hybrid single point of the defect in the perfect supercell, with a search for lower electronic states, in our DFT code (576 atoms): 66 s on one H100.", "dielectric-dependent r²SCAN hybrid single point of the host alone in the perfect supercell, with a search for lower electronic states, in our DFT code (576 atoms): 68 s on one H100."]}